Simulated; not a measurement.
{"formula": "La4Mg3Ga", "space_group": "P4/mmm", "property": "electric field gradients and quadrupole couplings", "method": {"name": "r²SCAN", "program": "dft", "known_error": "In our tests on 74 crystals, 83 quadrupole couplings of various elements lay typically 10% from the measured ones, and within 25% four times in five, though small ones can be far off."}, "notes": ["The gradients are for atoms at rest. Vzz is the tensor's principal value of largest size. A coupling is the size of eQVzz/h, for the isotope's tabulated quadrupole moment Q (Stone, IAEA, INDC(NDS)-0833, 2021). A site's number counts its element's sites in the structure's order."], "caution": "Some of these results are doubtful; see the notes after them.", "values": {"sites": {"La1": {"Vzz_1e21_V_per_m2": -4.33, "asymmetry": 0.0, "isotope": "139La", "quadrupole_coupling_size_MHz": 21.6, "highest_NQR_line_MHz": 4.62}, "La2": {"Vzz_1e21_V_per_m2": 2.54, "asymmetry": 0.0, "isotope": "139La", "quadrupole_coupling_size_MHz": 12.6, "highest_NQR_line_MHz": 2.71}, "Mg1": {"Vzz_1e21_V_per_m2": -0.11, "asymmetry": 0.0, "isotope": "25Mg", "quadrupole_coupling_size_MHz": 0.535, "highest_NQR_line_MHz": 0.16}, "Mg2": {"Vzz_1e21_V_per_m2": 0.43, "asymmetry": 0.0, "isotope": "25Mg", "quadrupole_coupling_size_MHz": 2.07, "highest_NQR_line_MHz": 0.62}, "Ga": {"Vzz_1e21_V_per_m2": -3.65, "asymmetry": 0.0, "Vzz_axis": "along c", "isotope": "69Ga", "quadrupole_coupling_size_MHz": 15.1, "highest_NQR_line_MHz": 7.54}}}, "structure": {"cell": {"a": 3.898, "c": 15.941}, "sites": [["La", "2g", 0, 0, 0.1292], ["La", "2g", 0, 0, 0.3907], ["Mg", "1c", 0.5, 0.5, 0], ["Mg", "2h", 0.5, 0.5, 0.2559], ["Ga", "1d", 0.5, 0.5, 0.5]], "relaxed_in": "r²SCAN", "starting_structure": "a calculated one from the Alexandria database"}, "ground_state": {"method": "r²SCAN", "program": "dft", "energy_above_hull_meV_per_atom": 30, "magnetic_order": "none"}, "notes_on_the_results": {"notes": ["By Löwdin's projections, Ga's p orbital along the axis of Vzz holds 0.90 electrons, and the two across it 0.68 each on average. These counts move charge from anions to cations, so they compare only between sites with like neighbours, and to about 0.03 electron. In our tests such counts followed large changes of a gradient, but not always those of about 10%.", "At La1, La2, Mg1 and Mg2, a coarser mesh of k-points may change the gradient by up to a quarter, or by 0.04 × 10²¹ V/m² where it is small."]}, "run_times": {"this_property": ["r²SCAN single point with electric field gradients (8 atoms, 1,734 k-points): 13 s on 16 vCPUs (AMD EPYC).", "r²SCAN single point with electric field gradients (8 atoms, 768 k-points): 22 s on 4 vCPUs (AMD EPYC).", "r²SCAN single point (8 atoms, 392 k-points): 21 s on 4 vCPUs (AMD EPYC).", "Together these used 6.3 vCPU-minutes."]}}